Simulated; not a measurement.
{"formula": "Cr5As4", "space_group": "I4/m", "property": "magnetic moments under pressure", "method": {"name": "r²SCAN, from cells of slightly less and more volume with the shape and atoms relaxed, at 0 K", "program": "dft", "known_error": "In our tests of r²SCAN on three strongly magnetic metals, the net moment's fall with pressure was within 12% of the measured one in two of them, but three times too small in YFe₂, and in 29 crystals whose d ln m/d ln V was 1 or more, another meta-GGA found no magnetic order in half, and typically differed by a factor of two in the rest."}, "notes": ["r²SCAN can give V, Cr or Mn moments that are too large, or that the real metal lacks, and may then make it far too soft. In one test, on ten metals in which a third or more of the atoms were of those elements and had at least 1 μB, three bulk moduli were 24 to 43% below the measured ones, and the rest within 18%.", "The remaining notes are on the crystal's structure and ground state.", "r²SCAN puts the magnetic metals Cr, Fe and Co too low in energy beside many of their compounds, so one that has been made can seem unstable, most of all where that element is among its competing phases.", "r²SCAN can give a metal moments that are too large, or that the real one lacks, and can choose the wrong order.", "r²SCAN's large moments on Cr made several metals' volumes over 5% too large in our tests."], "structure": {"cell": {"a": 9.278, "c": 3.515}, "sites": [["Cr", "2a", 0, 0, 0], ["Cr", "8h", 0.3069, 0.3851, 0], ["As", "8h", 0.063, 0.272, 0]], "relaxed_in": "r²SCAN", "starting_structure": "a calculated one, made by putting other elements into a structure from the Materials Project or the Crystallography Open Database and relaxing it with the learned potential PET-OMat"}, "values": {"log_moment_slope_with_log_volume": 0.86, "hydrostatic_bulk_modulus_GPa": 60.5}, "ground_state": {"method": "r²SCAN", "program": "dft", "energy_above_hull_meV_per_atom": 86, "magnetic_order": "antiferromagnetic"}, "notes_on_the_results": {"notes": ["With 2% less and more volume (steps of 0.02 in ln V), and the shape and atoms relaxed, in the same magnetic order, the pressure changes by +1.26 and −1.16 GPa, which is a bulk modulus of 60.5 GPa. Each 1% of volume changes a by 0.33% and c by 0.33%.", "The integral of the spin density's size, which is 1.79 μB per atom, changes by −1.77% when squeezed and by +1.69% when stretched, so d ln m/d ln V is 0.86."]}, "run_times": {"this_property": ["r²SCAN relaxation in a fixed cell, 5 runs (18 atoms, 288 k-points, spin-polarised): from 29 s (2 steps) to 45 s (4 steps) on 16 vCPUs (AMD EPYC), summing to 3.1 min."]}}